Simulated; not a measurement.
{"formula": "TaVO4", "space_group": "P2_1/c", "property": "lattice thermal conductivity", "of": {"temperature_K": 300}, "method": {"name": "the phonons' Boltzmann equation with three-phonon, four-phonon and isotope scattering but none by spins, and wave-like tunnelling between branches, on forces from r²SCAN+U", "program": "The DFT code, phono3py 4.13 and FourPhonon 1.3, with our own scripts for the force constants", "known_error": "In our test of r²SCAN near 300 K on 44 crystals that are bonded in three dimensions, it lay typically 13% above single crystals' measured values and 50% above polycrystals', and one in ten was off by a factor of 2. None of those was a metal or a magnet, or held hydrogen."}, "notes": ["Ta and V are ordered here on sites with like surroundings, over which a real sample may mix them at random. The conductivity is the ordered model's. Scattering by disorder is left out, so the disordered alloy's may be several times lower, above all where it mixes unlike masses.", "The conductivity is a mean over directions, for the perfect lattice as it is at 0 K, whether or not that survives to this temperature.", "The force constants were fitted to the forces in 58 randomly displaced supercells, with Born charges found by perturbation theory with PBEsol+U, on the crystal as relaxed in that, with a U of 2.4 eV on V.", "The forces are those of the antiferromagnetic state that was calculated, at 0 K. Heat that the spins carry is left out, and so is their scattering of phonons. That scattering would lower the lattice's part, above all where the spins are disordered. In our test at 300 K, MnF₂, MnO and MnTe, and NiO and Fe₂O₃ with a U, came out at 0.7 to 1.4 times their measured conductivities, but Cr₂O₃ at 3.4 times.", "The strongest bonds set the cubic forces' share, which says little of a loosely held atom.", "The carriers' medians are weighted by the heat that each mode carries, and that of the free path needn't be the product of the other two. These medians follow whichever modes still carry the heat, so more scattering can raise them.", "Branches are counted from the lowest at each wavevector.", "The phonons' mesh has 729 wavevectors, and a listed mode's share of the heat is that of all its equivalent wavevectors together. The modes nearest Γ also stand for the longer waves that the mesh misses, so their shares, and those of the lowest frequencies, depend on the mesh.", "Tunnelling between branches is in the conductivity, and is left out of the shares of the heat and of the medians.", "The heat capacity and the diffusivity too are the vibrations' alone.", "Wavevectors q are in the reciprocal axes of the conventional cell.", "The values leave out spin–orbit coupling.", "The remaining notes are on the crystal's structure and ground state.", "In our tests on oxides, the gap in r²SCAN with a U missed measured ones by 0.5 eV on average, and was about as often too wide as too narrow.", "r²SCAN+U can choose the wrong magnetic order, or give one to a crystal that really has none."], "caution": "The crystal's structure or ground state is in some doubt; see the notes after the results.", "structure": {"cell": {"a": 5.603, "b": 4.686, "c": 5.577, "beta": 114.13}, "sites": [["Ta", "2a", 0, 0, 0], ["V", "2d", 0.5, 0, 0.5], ["O", "4e", 0.144, 0.204, 0.3399], ["O", "4e", 0.3417, 0.6963, 0.6444]], "relaxed_in": "r²SCAN+U (U = 1 eV on V)", "starting_structure": "a calculated one from the Alexandria database"}, "values": {"conductivity_W_per_m_K": 12, "conductivity_by_axis_W_per_m_K": {"a": 9.4, "b": 11, "c": 15}, "principal_conductivities_W_per_m_K": [9.2, 11, 15], "isotopically_pure_conductivity_W_per_m_K": 12, "conductivity_in_100_nm_grains_W_per_m_K": 8.6, "conductivity_by_axis_within_one_100_nm_grain_W_per_m_K": {"a": 6.6, "b": 8.1, "c": 11}, "frequency_below_which_heat_is_carried_in_100_nm_grains_cm-1": {"50%": 102, "90%": 261}, "percent_of_heat_by_the_lowest_three_branches_in_100_nm_grains": 54, "lattice_thermal_diffusivity_mm2_per_s": 4.2, "isochoric_heat_capacity_MJ_per_m3_K": 2.8, "heat_carriers": {"median_free_path_nm": 23, "median_speed_km_per_s": 3.2, "median_lifetime_ps": 6.5, "percent_of_heat_capacity_that_carries_half_the_heat": 2.9}, "frequency_below_which_heat_is_carried_cm-1": {"50%": 86, "90%": 226}, "percent_of_heat_by_frequency_cm-1": {"0 to 50": 18, "50 to 100": 41, "100 to 150": 18, "150 to 200": 10, "200 to 250": 5, "250 to 300": 3, "300 to 350": 2, "over 350": 3}, "percent_of_heat_by_branch": {"1": 28, "2": 20, "3": 16, "4": 10, "5": 4, "6": 3, "7 to 36": 18}, "modes_that_carry_the_most_heat": [{"branch": 3, "at": "q = (1/9, 0, 0)", "equivalent_wavevectors": 2, "frequency_cm-1": 52, "speed_km_per_s": 7.0, "lifetime_ps": 45, "percent_of_heat": 2.8}, {"branch": 1, "at": "q = (0, 0, 1/9)", "equivalent_wavevectors": 2, "frequency_cm-1": 28, "speed_km_per_s": 3.7, "lifetime_ps": 100, "percent_of_heat": 1.8}, {"branch": 3, "at": "q = (0, 0, 1/9)", "equivalent_wavevectors": 2, "frequency_cm-1": 53, "speed_km_per_s": 7.0, "lifetime_ps": 28, "percent_of_heat": 1.7}, {"branch": 3, "at": "q = (0, 1/9, 0)", "equivalent_wavevectors": 2, "frequency_cm-1": 50, "speed_km_per_s": 6.1, "lifetime_ps": 26, "percent_of_heat": 1.5}, {"branch": 1, "at": "q = (1/9, 1/9, 0)", "equivalent_wavevectors": 4, "frequency_cm-1": 32, "speed_km_per_s": 3.8, "lifetime_ps": 42, "percent_of_heat": 1.4}, {"branch": 3, "at": "q = (1/9, 0, −1/9)", "equivalent_wavevectors": 2, "frequency_cm-1": 51, "speed_km_per_s": 6.3, "lifetime_ps": 24, "percent_of_heat": 1.2}, {"branch": 1, "at": "q = (0, 1/9, 0)", "equivalent_wavevectors": 2, "frequency_cm-1": 29, "speed_km_per_s": 3.5, "lifetime_ps": 61, "percent_of_heat": 1.2}, {"branch": 1, "at": "q = (1/9, 0, −1/9)", "equivalent_wavevectors": 2, "frequency_cm-1": 27, "speed_km_per_s": 3.4, "lifetime_ps": 65, "percent_of_heat": 1.0}], "heat_capacity_weighted_anharmonic_linewidth_percent_of_frequency": 2.0, "cubic_forces_at_classical_thermal_displacements_percent_of_harmonic": 15, "four_phonon_percent_of_heat_carrying_phonons_scattering": 8, "tunnelling_percent_of_conductivity": 4}, "ground_state": {"method": "r²SCAN+U", "program": "dft", "energy_above_hull_meV_per_atom": 8, "magnetic_order": "antiferromagnetic"}, "notes_on_the_results": {"notes": ["The direction of the lowest principal value lies 12° from a.", "The conductivity would be 9% higher without four-phonon scattering, and unchanged in the relaxation-time approximation.", "Our own correction for the longest sound waves, which phono3py's mesh samples poorly, gives 9% of the conductivity.", "The grains' walls are taken to scatter every phonon. The conductivity in grains includes 0.44 W/(m K) of tunnelling, which was calculated again with the walls' scattering added to the modes' widths. The values by axis within one grain include tunnelling.", "Tunnelling isn't calculated again for the mean values without four-phonon scattering and with one isotope of each element, but is held at 0.43 W/(m K).", "By the fitted force constants, the lowest optical mode at Γ is 73 cm⁻¹, with 83% of its kinetic energy on Ta and 14% on V; and the lowest mode of the waves that double the cell, at q = (1/2, 1/2, 1/2), is 51 cm⁻¹, with 94% of its kinetic energy on Ta. A mode can be low because its atoms are heavy, so these shares needn't show which atom is held most loosely.", "A separate calculation of its harmonic spectrum, by frozen waves, found no imaginary mode at its own wavevectors.", "The remaining notes are on the crystal's structure and ground state.", "The crystal lies 8 meV per atom above another structure of this formula, one from the Materials Project in space group I4_1md."]}, "run_times": {"this_property": ["Drawing of randomly displaced supercells: 2 s on 4 vCPUs (Intel Xeon).", "r²SCAN+U single point, 62 runs (spin-polarised): from 64 s (72 atoms, 12 k-points) to 5.0 min (120 atoms, 2×2×2 k-mesh) on 16 vCPUs, summing to 2.2 h.", "PBEsol+U single point, 4 runs (24 atoms, spin-polarised): from 12 s (24 k-points, light settings) to 25 s (32 k-points) on 4 vCPUs (AMD EPYC), summing to 68 s.", "PBEsol+U single point (24 atoms, 150 k-points, spin-polarised): 17 s on 16 vCPUs (AMD EPYC).", "PBEsol+U search for the lowest filling of the orbitals, 2 runs (24 atoms, 12 k-points, spin-polarised, light settings): 7 to 71 s each on 4 vCPUs (AMD EPYC).", "PBEsol+U relaxation (24 atoms, 32 k-points, spin-polarised, 7 steps): 18 s on 16 vCPUs (AMD EPYC).", "PBEsol+U single point with band energies, 3 runs (24 atoms, 150 k-points, spin-polarised): from 19 s (bands at 20 k-points) to 24 s (bands at 65 k-points) on 16 vCPUs (AMD EPYC), summing to 63 s.", "PBEsol+U DFPT permittivity and Born charges with their ground state (24 atoms, 105 k-points, 192-point k-mesh for the field's response in a reduced basis, spin-polarised): 6.4 min on 16 vCPUs (AMD EPYC).", "phono3py and FourPhonon, phonon Boltzmann transport with three-phonon scattering and randomly sampled four-phonon processes, after a fit of force constants to given forces (12 atoms, 729 three-phonon q-points): 6.9 min on 16 vCPUs (Intel Xeon).", "Together these used 39 vCPU-hours."]}}